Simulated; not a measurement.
{"formula": "C12H16O4", "space_group": "P-1", "property": "band gap", "method": {"name": "HSE06, without phonons or spin–orbit coupling, but for the values that name the coupling", "program": "dft", "known_error": "In our tests on crystals of molecules or rare-gas atoms, HSE06's gap was 2 to 4.6 eV narrower than our G₀W₀'s and 3.8 narrower than one measured band gap, though 0.3 above one edge of absorption."}, "notes": ["Coordinates of k are in the reciprocal axes of the conventional cell."], "structure": {"cell": {"a": 6.317, "b": 6.485, "c": 7.579, "alpha": 70.6, "beta": 76.05, "gamma": 67.42}, "sites": [["C", "2i", 0.0562, 0.2714, 0.3885], ["C", "2i", 0.1012, 0.218, 0.5824], ["C", "2i", 0.2523, 0.6151, 0.7939], ["C", "2i", 0.2993, 0.2176, 0.6163], ["C", "2i", 0.3579, 0.1876, 0.8035], ["C", "2i", 0.4397, 0.3812, 0.806], ["H", "2i", 0.0386, 0.8038, 0.3052], ["H", "2i", 0.1095, 0.606, 0.9068], ["H", "2i", 0.213, 0.1724, 0.9146], ["H", "2i", 0.3235, 0.7421, 0.7986], ["H", "2i", 0.4306, 0.2436, 0.4966], ["H", "2i", 0.4204, 0.6021, 0.3093], ["H", "2i", 0.5024, 0.0246, 0.8343], ["H", "2i", 0.5101, 0.3325, 0.9379], ["O", "2i", 0.1663, 0.7014, 0.6135], ["O", "2i", 0.1942, 0.2967, 0.2467]], "relaxed_in": "r²SCAN+rVV10", "starting_structure": "a measured one from the Crystallography Open Database"}, "values": {"band_gap_eV": 5.03, "gap_type": "indirect, but nearly direct", "valence_top_at": "zone-boundary point k = (0.5, 0.5, 0)", "conduction_bottom_at": "Γ", "least_direct_gap_eV": 5.06, "least_direct_gap_at": "Γ", "band_gap_with_spin_orbit_eV": 5.03}, "ground_state": {"method": "r²SCAN+rVV10", "program": "dft", "energy_above_hull_meV_per_atom": 183, "band_gap_eV": 4.08, "magnetic_order": "none"}, "notes_on_the_results": {"notes": ["Spin–orbit coupling doesn't change the gap in r²SCAN on this structure, and so is taken not to change HSE06's.", "The remaining notes are on the crystal's structure and ground state.", "Its volume ends 8% smaller than in the measured structure from which it began. The calculation leaves out thermal and zero-point expansion.", "Another structure of this formula, a measured one (COD 2022053) in space group C2/m, made of separate C₆H₈O₂ molecules, lies 50 meV per atom below the crystal."]}, "run_times": {"this_property": ["HSE06 single point with band energies (32 atoms, 3×3×3 k-mesh, bands at 8 k-points): 16 s on 16 vCPUs (AMD EPYC).", "r²SCAN single point, 2 runs (32 atoms): 5 s (48 k-points) and 11 s (168 k-points) on 16 vCPUs (AMD EPYC).", "r²SCAN single point with band energies, 3 runs (32 atoms, 48 k-points): from 6 s (bands at 22 k-points) to 10 s (bands at 155 k-points) on 16 vCPUs (AMD EPYC), summing to 23 s.", "r²SCAN+SOC single point with band energies (32 atoms, 48 k-points, with a search for the band edges over many further k-points): 16 s on 16 vCPUs (AMD EPYC).", "Together these used 19 vCPU-minutes.", "Of these, the runs added for a study of the band edges with spin–orbit coupling (methods run: r²SCAN, r²SCAN+SOC) used 15 vCPU-minutes.", "A calculation may also rest on runs that weren't added for it."]}}